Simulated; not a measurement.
{"step": "HCl* + O* → OH* + Cl*", "face": "Rh(211)", "about": "Part of a network of reactions for the thermal atomic layer deposition of Rh on itself. The slab was cut from the crystal at rev-vdW-DF2's lattice (a = 3.811 Å), and is 8.4 Å thick, with its lowest 50% of atoms held. It has (111) terraces three atoms wide, between (100) steps. In rev-vdW-DF2's tests of this slab with Cl, CO and an adatom, a finer k-mesh than the energies' moved an energy of adsorption by up to 0.02 eV (1.3%), a wider cell (where the site was the same) by 0.006 eV (0.4%), and more held layers by 0.03 eV (1.7%), where the percentages are of those energies' mean size. The clean slab has no moment in rev-vdW-DF2, but r²SCAN+rVV10 has a magnetic state that is 2 meV an atom lower, which isn't used.", "method": "Plane-wave PAW DFT in our DFT code. rev-vdW-DF2 made the structures and vibrations, from starts that learned potentials proposed, and r²SCAN+rVV10, optB88-vdW and RPBE are single points on those structures. optB88-vdW is close kin to rev-vdW-DF2, so their agreement shows little, and RPBE has no dispersion, so it binds large fragments too weakly. A star marks what is adsorbed. Each fragment is alone in its cell on a clean face, where a film that grows is crowded and rough. Energies are electronic, with no zero-point energy unless they say so. The slab is Rh72, with its lowest 36 atoms held, in a cell of 1.07 nm² by 25 Å, with a dipole correction. Its k-mesh is 2×2 shifted for structures and 3×3 for energies, which are extrapolated from a Gaussian smearing of 0.2 eV. Each energy had a search for lower electronic states. rev-vdW-DF2's also tested for a magnet, and the other methods have spin only where it found one. Wavenumbers are with the slab held still, so by the reduced mass the stretch of a bond to one of its atoms is too low, by up to about half where that atom is much the lighter. Reactants and products are each at their lowest found, and apart, from runs that aren't among those timed here. Atoms count as bonded within 1.22 times the sum of their covalent radii plus 0.1 Å, and hollows of different stacking aren't told apart.", "search": "The learned potential PET-MAD began 18 scans and 40 guesses with the bonds half made, and refined the lowest, which it also tried at 24 other places. Another learned potential climbed from 32 copies of the lowest tops. DFT tried 2 of the lowest paths, and a lower one may exist. Moves between sites and conformers are taken to be faster than the step. One calculator jumped between all these structures, which is the likely cause of any warning on its trajectory's energy.", "known_errors": ["Against 15 barriers of small molecules on Ru, Rh, Ir and NiAl, derived from measurements (three are those of functionals that match molecular beams, one of them RPBE), the mean absolute error was 0.41 eV (46% of the mean size) in rev-vdW-DF2, 0.50 (55%) in r²SCAN+rVV10, 0.35 (39%) in optB88-vdW and 0.16 (18%) in RPBE. On average rev-vdW-DF2 put the 7 from the gas 0.56 eV (77%) too low, the 5 splittings on the surface 0.29 eV (31%) too low and the 3 recombinations 0.28 eV (22%) too high. In rev-vdW-DF2, 29 differences between them of over 0.2 eV (0.87 on average) were 58% off, and 86% had the right sign. So rev-vdW-DF2 missed our pass mark (0.2 eV and 25%, with differences under 50% off and 85% right in sign). RPBE met it. Trends between faces are barely tested. No measured case had a halogen, a precursor or a large ligand, or was on Mo or a silicide.", "A random 162 steps were searched again on PET-MAD alone, about three times as hard and from another seed. In rev-vdW-DF2 its top was over 0.1 eV lower (about 14% of a typical barrier) in 24, and that much higher in 11. Only 10 of the lower ones were converged saddles that lead to the products, and those were at most 0.5 eV lower.", "As a test of the program alone, VASP made r²SCAN+rVV10 single points on the same structures for 1099 steps of smaller fragments without spin. Its barriers differed from our DFT code's by a mean 0.004 eV (0.6% of their mean size), and by at most 0.03."], "outcome": "The top is a saddle that was converged on DFT's forces, with a negative curvature along its mode. DFT relaxations from its two sides gave the structures before and after it. Those could stop at 0.05 eV/Å, so either may be a shelf and no true minimum.", "rates": {"about": "By transition-state theory, at kT/h over the highest in free energy of the top and the two sides, with no tunnelling, diffusion or count of equivalent paths. Where two fragments meet, a constant is per site, and is to be multiplied by both coverages. The adsorbate's atoms vibrate harmonically on a rigid slab, with imaginary modes and those under 50 cm⁻¹ raised to that, which understates the entropy of what is loosely bound.", "°C": [200, 300, 400], "backward": {"rev-vdW-DF2_zero_point_change_to_the_top_eV": -0.17, "rev-vdW-DF2_prefactor_over_the_top_at_300_°C_per_s": "8.3e+12", "log10_rate_constant_per_s": {"rev-vdW-DF2": [-6.2, -2.8, -0.4], "r²SCAN+rVV10": [-8.0, -4.3, -1.7], "optB88-vdW": [-6.2, -2.8, -0.5], "RPBE": [-5.7, -2.4, -0.1], "range": [2.3, 1.9, 1.6], "range_without_RPBE": [1.8, 1.5, 1.3]}}}, "in_rev-vdW-DF2": {"apart": {"O*": "O to 2 Rh", "Cl*": "Cl to 2 Rh", "OH*": "O to 2 Rh"}, "along_the_path": {"before": {"eV_against_the_top_on_the_structures_mesh": -0.17, "parting_Cl1–H2_Å": 1.33, "forming_H2–O3_Å": 2.51, "bonded": "Cl to 1 Rh; O to 2 Rh"}, "top": {"eV_against_the_top_on_the_structures_mesh": 0.0, "parting_Cl1–H2_Å": 1.43, "forming_H2–O3_Å": 1.53, "bonded": "Cl to 1 Rh; O to 2 Rh"}, "after": {"eV_against_the_top_on_the_structures_mesh": -1.63, "parting_Cl1–H2_Å": 3.37, "forming_H2–O3_Å": 0.98, "bonded": "Cl to 2 Rh; O to 2 Rh"}}, "at_the_top": {"bonds_to_the_slab_Å": {"Cl1–Rh(s)": [2.68], "O3–Rh(s)": [1.94, 1.97]}, "own_bonds_Å": {"Cl1–H2": 1.43}, "bader_charge_e": -0.78, "bader_charges_e": {"Cl1": -0.39, "H2": 0.43, "O3": -0.82}, "work_function_eV": {"clean": 5.15, "with_it": 5.38}, "d_band_centre_of_the_bonded_atoms_when_clean_eV": -1.59, "largest_move_of_a_slab_atom_Å": 0.12, "wavenumbers_cm-1": "386i 34 99 123 213 459 612 743 1203", "structure_Å": "Cl1 0.00 0.00 2.39; H2 -1.13 0.84 2.17; O3 -2.28 1.55 1.45; Rh(s) 0.64 -1.13 0.06; Rh(s) -3.52 2.27 0.11; Rh(s) -1.49 0.55 -0.02"}}, "notes": ["HCl* has no energy, as it relaxed to Cl* + H*."], "run_times": ["a search for a fragment's poses with the learned potential PET-MAD (74 atoms): 260 s on 16 vCPUs (Intel Xeon).", "a search for a step's saddles with the learned potential PET-MAD (75 atoms): 2,209 s on 16 vCPUs (Intel Xeon).", "rev-vdW-DF2 search for a saddle and its ends in our DFT code, with the learned potential PET-MAD choosing the steps, 2 runs (75 atoms): 164 to 734 s each on 16 vCPUs (AMD EPYC).", "rev-vdW-DF2 relaxation of a slab in our DFT code (72 atoms): 34 s on 16 vCPUs (AMD EPYC).", "rev-vdW-DF2 single point on a slab in our DFT code, with a search for lower electronic states, 3 runs (72 to 75 atoms): 25 to 363 s each on 16 vCPUs (AMD EPYC).", "r²SCAN+rVV10 single point on a slab in our DFT code, with a search for lower electronic states, 2 runs (72 to 75 atoms): 122 to 176 s each on 16 vCPUs (AMD EPYC).", "optB88-vdW single point on a slab in our DFT code, with a search for lower electronic states, 2 runs (72 to 75 atoms): 38 to 195 s each on 16 vCPUs (AMD EPYC, Intel Xeon).", "RPBE single point on a slab in our DFT code, with a search for lower electronic states, 2 runs (72 to 75 atoms): 29 to 38 s each on 16 vCPUs (AMD EPYC).", "searches for saddles and their ends with a learned potential, and not DFT (75 atoms): 35 s on one shared H100.", "rev-vdW-DF2 force constants of an adsorbate by finite differences in our DFT code (75 atoms): 346 s on 16 vCPUs (AMD EPYC)."]}